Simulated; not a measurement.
{"formula": "Cs2PdBr3F", "space_group": "Amm2", "property": "electric field gradients and quadrupole couplings", "method": {"name": "r²SCAN+rVV10", "program": "dft", "known_error": "In our tests on 74 crystals, 83 quadrupole couplings of various elements lay typically 10% from the measured ones, and within 25% four times in five, though small ones can be far off."}, "notes": ["The gradients are for atoms at rest. Vzz is the tensor's principal value of largest size. A coupling is the size of eQVzz/h, for the isotope's tabulated quadrupole moment Q (Stone, IAEA, INDC(NDS)-0833, 2021). A site's number counts its element's sites in the structure's order.", "The remaining notes are on the crystal's structure and ground state.", "In our tests on compounds of Rh, Ir, Pd, Pt or Au with oxygen or a halogen, the gap in r²SCAN+rVV10 was typically 30 to 50% narrower than HSE06's, which may itself be too wide."], "structure": {"cell": {"a": 4.457, "b": 9.48, "c": 11.312}, "sites": [["Cs", "4d", 0, 0.2067, 0], ["Pd", "2b", 0.5, 0, 0.2479], ["Br", "2b", 0.5, 0, 0.4604], ["Br", "4e", 0.5, 0.2593, 0.2454], ["F", "2b", 0.5, 0, 0.0679]], "relaxed_in": "r²SCAN+rVV10", "starting_structure": "a calculated one, made by putting other elements into a structure from the Materials Project or the Crystallography Open Database and relaxing it with the learned potential PET-OMat"}, "values": {"sites": {"Cs": {"Vzz_1e21_V_per_m2": 6.0, "asymmetry": 0.44, "isotope": "133Cs", "quadrupole_coupling_size_MHz": 0.498, "highest_NQR_line_MHz": 0.105}, "Pd": {"Vzz_1e21_V_per_m2": null}, "Br1": {"Vzz_1e21_V_per_m2": 42.6, "asymmetry": 0.14, "Vzz_axis": "along c (towards a neighbouring Pd)", "isotope": "79Br", "quadrupole_coupling_size_MHz": 318, "highest_NQR_line_MHz": 159}, "Br2": {"Vzz_1e21_V_per_m2": 36.8, "asymmetry": 0.09, "Vzz_axis": "along b (towards a neighbouring Pd)", "isotope": "79Br", "quadrupole_coupling_size_MHz": 274, "highest_NQR_line_MHz": 137}, "F": {"Vzz_1e21_V_per_m2": 13.0, "asymmetry": 0.16}}}, "ground_state": {"method": "r²SCAN+rVV10", "program": "dft", "energy_above_hull_meV_per_atom": 23, "magnetic_order": "none"}, "notes_on_the_results": {"notes": ["In 10²¹ V/m², Vzz comes out as −18.9 (asymmetry 0.22) at Pd. That isn't given as a value, since it's what is left of large parts that cancel, on which our codes have disagreed.", "By Löwdin's projections, Br1's p orbital along the axis of Vzz holds 1.54 electrons, and the two across it 1.86 each on average; Br2's p orbital along the axis of Vzz holds 1.60 electrons, and the two across it 1.86 each on average. These counts move charge from anions to cations, so they compare only between sites with like neighbours, and to about 0.03 electron. In our tests such counts followed large changes of a gradient, but not always those of about 10%."]}, "run_times": {"this_property": ["r²SCAN+rVV10 single point with electric field gradients (7 atoms, 168 k-points): 44 s on 4 vCPUs (Intel Xeon).", "r²SCAN+rVV10 single point (7 atoms, 168 k-points): 46 s on 4 vCPUs (Intel Xeon).", "Together these used 6.0 vCPU-minutes."]}}